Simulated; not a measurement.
{"formula": "RhSe2", "space_group": "Pa-3", "property": "surface energy and work function", "of": {"face": "(1 1 0)", "termination": "half a plane of Se, with RhSe at 1.09 Å and Se at 2.16 Å beneath it as cut"}, "method": {"name": "r²SCAN on a slab", "program": "dft", "known_error": "In our r²SCAN tests, work functions were 0.2 eV too low on average and up to 0.7 (37 faces of 16 crystals), and five elements' mean surface energies within 21% of measurement; compounds' are untested."}, "notes": ["The surface stress is rough: in our test on one face of a metal, it went from 0.8 to 1.9 N/m with the mesh and the thickness.", "The cut leaves half of one plane on each side, and a face that ends in a whole plane can have very different values.", "The cut breaks 11.6 Rh–Se (2.51 Å) and 3.9 Se–Se (2.56 Å) bonds per nm², for the two new faces together.", "The slab is bare and stoichiometric. A learned potential (PET-OMat) chose its cut and starting positions, from which r²SCAN relaxed it. A reconstruction may have been missed, and no other thickness was tried.", "The remaining notes are on the crystal's structure and ground state.", "A real form can lie above another if it is made at high pressure or temperature. DFT can also misrank two forms, as r²SCAN puts rutile above anatase, and hcp Co above bcc."], "caution": "The crystal's structure or ground state is in some doubt; see the notes after the results.", "values": {"surface_energy_J_per_m2": 0.53, "work_function_eV": 5.17, "tensile_surface_stress_averaged_over_directions_N_per_m": 1.5, "outer_atoms_move_out_from_slab_middle_A": {"Se": -0.11}}, "structure": {"cell": {"a": 6.049}, "sites": [["Rh", "4a", 0, 0, 0], ["Se", "8c", 0.3778, 0.3778, 0.3778]], "relaxed_in": "r²SCAN", "starting_structure": "a calculated one from the Materials Project", "slab": {"atoms": 36, "thickness_A": 12.8, "surface_cell": {"a": 6.05, "b": 8.56, "gamma": 90.0}}}, "ground_state": {"method": "r²SCAN", "program": "dft", "energy_above_hull_meV_per_atom": 62, "magnetic_order": "none"}, "notes_on_the_results": {"notes": ["The remaining notes are on the crystal's structure and ground state.", "The crystal lies 62 meV per atom above another structure of this formula, one from the Materials Project in space group Pnma."]}, "run_times": {"this_property": ["The learned potential PET-OMat, first guess at the structure, which DFT may not use (12 atoms): 10 s on 4 vCPUs (AMD EPYC).", "The learned potential PET-OMat, screening and relaxations of candidate slabs, 3 runs (at most 112 atoms): from 93 s (1 face) to 2.6 min (8 faces) on 16 vCPUs (AMD EPYC), summing to 5.8 min.", "r²SCAN relaxation in a fixed cell (24 atoms, 36 k-points, cell with vacuum, 6 steps): 91 s on 4 vCPUs (Intel Xeon 6975P-C).", "r²SCAN relaxation in a fixed cell (36 atoms, 30 k-points, cell with vacuum, 7 steps): 6 s on one H100 GPU.", "r²SCAN relaxation in a fixed cell (36 atoms, 25 k-points, cell with vacuum, 6 steps): 17 s on 16 vCPUs (AMD EPYC).", "r²SCAN single point, 4 runs: from 56 s (12 atoms, 1,008 k-points) to 4.3 min (24 atoms, 81 k-points, cell with vacuum) on 4 vCPUs, summing to 9.1 min.", "r²SCAN single point, 2 runs: 18 s (36 atoms, 49 k-points, cell with vacuum) and 46 s (12 atoms, 931 k-points) on 16 vCPUs (AMD EPYC).", "Together these used 2.6 vCPU-hours and 6 s of an H100.", "These runs were for 3 cuts of its faces together."]}}